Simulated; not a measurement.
{"material": "TiB on Si(001)", "family": "metallic compounds on silicon and germanium", "design": {"semiconductor": "Si", "face": "(001)", "contact": "TiB"}, "name": "TiB on Si(001)", "semiconductor": "Si", "semiconductor_face": "(001)", "contact": "TiB", "contact_structure": "relaxed from COD 9008946", "contact_space_group": "Pnma", "spin": "none, so any magnetic order is left out", "terminating_element": null, "segregated_element": null, "method": "Periodic cells of alternating semiconductor and contact, each with two interfaces and its own orientation of the contact, which takes the strain. The learned potential PET-MAD chose each cell's endings and arrangement. Our DFT code then relaxed all but the semiconductor's middle in r²SCAN (PAW, 480 eV). A barrier joins r²SCAN's Fermi level to the bulk's HSE06 band edges through the electrostatic potential in that middle, with spin–orbit coupling in the valence edge. It and the interface energy are means of the cell's two interfaces. The interface energy is against the bulk semiconductor and the strained contact, whose strain energy is the learned potential's, at the chemical potentials given, and against the pure element for any added atoms. A relaxation has settled once its forces are under 0.12 eV/Å and the next step promises under 0.03 eV, or once they are under 0.35 eV/Å and two steps have gained under 0.03 eV.", "check_against_measurements": {"summary": "This method failed its comparison with measurements on such contacts. Against published barriers of 12 compound contacts on Si and Ge, half of them sputtered nitrides and most with one reading, it was 0.30 eV off (root mean square). The difference between two contacts was 0.36 eV off, which is worse than the 0.26 eV of predicting none, and had the right sign in only 7 of 18 pairs that differ by 0.2 eV or more. Three of the nitrides, including the worst miss, had an amorphous layer at the interface, which the calculation lacks, but it fails without them too. SiGe and interface energies are unchecked. So these values are this method's, and aren't known to be a real contact's.", "properties": {}}, "notes": ["every interface is clean and at 0 K; the search lets the outer 3 to 4 Å of each crystal mix, which for a reactive metal can take up most or all of the contact, as that may be only 11 Å thick", "the search is short and can miss the lowest arrangement, and the barriers have no image lowering or band bending", "the k-mesh is shifted to leave out the zone's centre, so states at a band's very edge aren't sampled; a negative barrier means that the Fermi level lies in the band, and its size is rough", "VASP supplied the band edges' small steps from the k-mesh to the true extrema, and the spin–orbit shift"], "caution": "Some of these results are doubtful; see the notes after them.", "electron_barrier_eV": 0.34, "hole_barrier_eV": 0.77, "hse06_band_gap_eV": 1.12, "interface_energy_J_per_m2": 1.33, "values_are": "means over the cells", "cells_without_a_result": 0, "barrier_standard_error_eV": 0.1, "barrier_standard_error_is": "from the 0.14 eV by which such a contact's cells usually scatter", "chemical_potentials_against_the_elements_eV": {"Si": 0.0, "Ti": -0.9, "B": -0.9}, "cells": [{"contact_face": "(001)", "contact_strains_percent": [-0.2, -0.3], "area_angstrom2": 74.0, "formula": "B52Si78Ti58", "electron_barrier_eV": 0.34, "hole_barrier_eV": 0.78, "interface_energy_J_per_m2": 1.45, "depth_of_the_deepest_atom_whose_bonding_differs_from_the_bulks_angstrom": 4.1, "k_mesh": [4, 4, 1], "largest_force_eV_per_angstrom": 0.058, "relaxation_settled": true, "thickest_mixed_layer_angstrom": 0.7, "contact_atoms": 110, "contact_atoms_over_3.6_angstrom_from_the_semiconductors": 69, "structure_from_the_learned_potential": {"lattice_angstrom": [[3.846, 7.693, 0.0], [-7.693, 3.846, 0.0], [4.494, 0.118, 36.626]], "species": ["Ti", "Ti", "Ti", "Ti", "B", "B", "B", "B", "B", "B", "B", "B", "Ti", "Ti", "Ti", "Ti", "Ti", "B", "Ti", "Ti", "Si", "Ti", "Si", "Si", "Si", "Ti", "Si", "Si", "Si", "Si", "Si", "Si", "Si", "Si", "Si", "Si", "Si", "Si", "Si", "Si", "Si", "Si", "Si", "Si", "Si", "Si", "Si", "Si", "Si", "Si", "Si", "Si", "Si", "Si", "Si", "Si", "Si", "Si", "Si", "Si", "Si", "Si", "Si", "Si", "Si", "Si", "Si", "Si", "Si", "Si", "Si", "Si", "Si", "Si", "Si", "Si", "Si", "Si", "Si", "Si", "Si", "Si", "Si", "Si", "Si", "Si", "Si", "Si", "Si", "Si", "Si", "Si", "Si", "Si", "Si", "Si", "Ti", "Si", "Si", "Si", "Si", "Ti", "B", "Ti", "B", "Ti", "Ti", "B", "Ti", "Ti", "Ti", "Ti", "B", "B", "B", "B", "B", "B", "B", "B", "Ti", "Ti", "Ti", "Ti", "Ti", "Ti", "Ti", "Ti", "B", "B", "B", "B", "B", "B", "B", "B", "Ti", "Ti", "Ti", "Ti", "Ti", "Ti", "Ti", "Ti", "B", "B", "B", "B", "B", "B", "B", "B", "Ti", "Ti", "Ti", "Ti", "Ti", "Ti", "Ti", "Ti", "B", "B", "B", "B", "B", "B", "B", "B", "Ti", "Ti", "Ti", "Ti", "Ti", "Ti", "Ti", "Ti", "B", "B", "B", "B", "B", "B", "B", "B", "Ti", "Ti", "Ti", "Ti"], "cartesian_positions_angstrom": [[0.962, 2.122, -13.012], [-0.878, 7.853, -13.007], [-1.872, 1.161, -12.986], [-3.805, 6.866, -12.968], [-3.881, 2.366, -12.968], [-2.907, 9.008, -12.94], [1.88, 4.238, -12.867], [-1.027, 3.372, -12.874], [-2.584, 3.215, -12.12], [-1.61, 9.872, -12.119], [-4.434, 8.868, -12.062], [0.31, 4.149, -12.057], [-3.631, 11.031, -12.042], [-4.587, 4.361, -11.932], [-1.637, 5.427, -11.805], [1.276, 6.24, -11.821], [0.16, 9.4, -10.754], [-0.393, 7.189, -10.729], [-2.437, 8.204, -10.588], [-5.659, 7.47, -10.546], [-6.92, 5.26, -10.509], [-1.102, 3.176, -10.412], [-3.625, 6.001, -10.284], [-5.807, 3.042, -10.214], [-4.399, 9.631, -10.069], [2.278, 8.025, -9.954], [-1.398, 5.858, -9.177], [1.068, 5.788, -9.105], [-5.361, 5.701, -8.706], [-2.568, 2.025, -8.468], [-1.15, 9.549, -8.428], [1.866, 3.936, -7.605], [-1.951, 7.56, -7.535], [-1.902, 4.037, -7.523], [1.843, 7.606, -7.463], [-5.71, 3.836, -7.356], [-0.051, 7.662, -6.1], [-3.774, 3.885, -6.072], [-3.896, 7.704, -6.19], [-7.725, 3.832, -6.131], [0.0, 3.837, -6.152], [0.0, 9.616, -4.76], [-3.846, 5.77, -4.76], [-3.846, 9.616, -4.76], [0.0, 1.923, -4.76], [0.0, 5.77, -4.76], [1.923, 5.77, -3.4], [-1.923, 1.923, -3.4], [-1.923, 5.77, -3.4], [-1.923, 9.616, -3.4], [-5.77, 5.77, -3.4], [1.923, 7.693, -2.04], [-1.923, 3.846, -2.04], [-1.923, 7.693, -2.04], [-5.77, 3.846, -2.04], [-5.77, 7.693, -2.04], [-3.846, 7.693, -0.68], [-7.693, 3.846, -0.68], [0.0, 3.846, -0.68], [0.0, 7.693, -0.68], [-3.846, 3.846, -0.68], [-3.846, 9.616, 0.68], [0.0, 1.923, 0.68], [0.0, 5.77, 0.68], [0.0, 9.616, 0.68], [-3.846, 5.77, 0.68], [-1.923, 5.77, 2.04], [-1.923, 9.616, 2.04], [-5.77, 5.77, 2.04], [1.923, 5.77, 2.04], [-1.923, 1.923, 2.04], [-1.923, 7.693, 3.4], [-5.77, 3.846, 3.4], [-5.77, 7.693, 3.4], [1.923, 7.693, 3.4], [-1.923, 3.846, 3.4], [0.0, 3.846, 4.76], [0.0, 7.693, 4.76], [-3.846, 3.846, 4.76], [-3.846, 7.693, 4.76], [-3.846, 11.539, 4.76], [0.01, 5.77, 6.124], [0.008, 9.641, 6.165], [-3.826, 5.771, 6.158], [-3.84, 9.592, 6.121], [-0.037, 1.919, 6.074], [-1.867, 5.733, 7.501], [-5.842, 5.922, 7.434], [-1.894, 1.927, 7.512], [1.952, 5.656, 7.484], [-1.94, 9.741, 7.498], [-6.101, 4.039, 8.722], [1.882, 7.596, 8.748], [-1.329, 3.755, 8.885], [1.385, 3.831, 8.932], [-1.84, 8.284, 9.329], [-2.252, 5.978, 9.954], [0.309, 6.752, 10.231], [-0.249, 0.351, 10.27], [-4.824, 5.135, 10.375], [-0.01, 9.12, 10.667], [2.761, 5.486, 10.884], [-5.693, 7.112, 10.903], [-2.054, 10.405, 10.959], [-2.928, 8.171, 11.011], [-2.855, 3.586, 11.064], [-0.063, 4.372, 11.046], [-0.949, 2.284, 11.1], [1.801, 8.328, 12.164], [-6.778, 5.51, 12.161], [-1.101, 7.374, 12.24], [-3.859, 6.482, 12.232], [-3.855, 10.99, 12.274], [0.964, 6.13, 12.292], [-1.893, 5.195, 12.324], [-4.773, 4.251, 12.334], [2.516, 6.314, 13.12], [-6.138, 3.457, 13.163], [-0.344, 5.333, 13.2], [-3.226, 4.389, 13.226], [-3.165, 8.982, 13.269], [1.677, 4.132, 13.262], [-4.137, 2.216, 13.294], [-1.224, 3.145, 13.313], [-0.288, 0.311, 14.431], [0.679, 7.038, 14.442], [-5.079, 5.13, 14.457], [-2.192, 6.082, 14.477], [-2.283, 1.497, 14.566], [-1.324, 8.245, 14.568], [0.615, 2.465, 14.566], [-4.195, 7.291, 14.567], [-0.949, 2.325, 15.478], [0.006, 9.066, 15.476], [-5.757, 7.148, 15.472], [-2.878, 8.117, 15.479], [-2.955, 3.539, 15.586], [-2.0, 10.283, 15.575], [-0.067, 4.499, 15.585], [-4.884, 9.318, 15.576], [1.851, 8.343, 16.738], [-1.033, 7.387, 16.743], [-6.801, 5.462, 16.738], [-3.917, 6.429, 16.743], [-3.837, 10.988, 16.848], [0.972, 6.179, 16.85], [-4.797, 4.257, 16.848], [-1.912, 5.217, 16.853], [-3.24, 4.391, 17.76], [-6.125, 3.43, 17.755], [-0.355, 5.352, 17.76], [2.53, 6.314, 17.756], [-1.235, 3.182, 17.875], [-4.122, 2.222, 17.876], [1.65, 4.148, 17.875], [-3.159, 8.957, 17.876], [-0.272, 0.3, 19.029], [0.688, 7.031, 19.031], [-5.082, 5.11, 19.028], [-2.198, 6.071, 19.03], [-2.277, 1.503, 19.143], [-1.316, 8.235, 19.146], [0.608, 2.469, 19.142], [-4.2, 7.278, 19.144], [-0.952, 2.332, 20.051], [0.011, 9.06, 20.053], [-5.76, 7.143, 20.05], [-2.875, 8.102, 20.053], [-2.96, 3.538, 20.16], [-1.994, 10.267, 20.164], [-0.074, 4.506, 20.162], [-4.876, 9.312, 20.167], [1.854, 8.339, 21.322], [-1.036, 7.384, 21.334], [-6.799, 5.468, 21.32], [-3.924, 6.434, 21.325], [-3.83, 10.991, 21.432], [0.968, 6.189, 21.441], [-4.8, 4.258, 21.428], [-1.922, 5.225, 21.423], [-3.253, 4.393, 22.332], [-6.112, 3.433, 22.336], [-0.37, 5.354, 22.344], [2.539, 6.321, 22.343], [-1.244, 3.192, 22.413], [-4.133, 2.208, 22.432], [1.644, 4.18, 22.427], [-3.151, 8.974, 22.458]]}, "structure_relaxed_in_r2scan": {"lattice_angstrom": [[3.846, 7.693, 0.0], [-7.693, 3.846, 0.0], [4.504, 0.099, 36.577]], "species": ["Ti", "Ti", "Ti", "Ti", "B", "B", "B", "B", "B", "B", "B", "B", "Ti", "Ti", "Ti", "Ti", "Ti", "B", "Ti", "Ti", "Si", "Ti", "Si", "Si", "Si", "Ti", "Si", "Si", "Si", "Si", "Si", "Si", "Si", "Si", "Si", "Si", "Si", "Si", "Si", "Si", "Si", "Si", "Si", "Si", "Si", "Si", "Si", "Si", "Si", "Si", "Si", "Si", "Si", "Si", "Si", "Si", "Si", "Si", "Si", "Si", "Si", "Si", "Si", "Si", "Si", "Si", "Si", "Si", "Si", "Si", "Si", "Si", "Si", "Si", "Si", "Si", "Si", "Si", "Si", "Si", "Si", "Si", "Si", "Si", "Si", "Si", "Si", "Si", "Si", "Si", "Si", "Si", "Si", "Si", "Si", "Si", "Ti", "Si", "Si", "Si", "Si", "Ti", "B", "Ti", "B", "Ti", "Ti", "B", "Ti", "Ti", "Ti", "Ti", "B", "B", "B", "B", "B", "B", "B", "B", "Ti", "Ti", "Ti", "Ti", "Ti", "Ti", "Ti", "Ti", "B", "B", "B", "B", "B", "B", "B", "B", "Ti", "Ti", "Ti", "Ti", "Ti", "Ti", "Ti", "Ti", "B", "B", "B", "B", "B", "B", "B", "B", "Ti", "Ti", "Ti", "Ti", "Ti", "Ti", "Ti", "Ti", "B", "B", "B", "B", "B", "B", "B", "B", "Ti", "Ti", "Ti", "Ti", "Ti", "Ti", "Ti", "Ti", "B", "B", "B", "B", "B", "B", "B", "B", "Ti", "Ti", "Ti", "Ti"], "cartesian_positions_angstrom": [[0.957, 2.141, -13.002], [-0.902, 7.874, -13.001], [-1.884, 1.175, -12.986], [-3.809, 6.877, -12.941], [-3.892, 2.381, -12.956], [-2.919, 9.033, -12.927], [1.879, 4.252, -12.856], [-1.028, 3.384, -12.875], [-2.581, 3.214, -12.114], [-1.611, 9.895, -12.118], [-4.452, 8.886, -12.052], [0.309, 4.158, -12.064], [-3.661, 11.061, -12.001], [-4.589, 4.374, -11.92], [-1.632, 5.427, -11.827], [1.26, 6.258, -11.833], [0.144, 9.455, -10.727], [-0.406, 7.237, -10.739], [-2.457, 8.247, -10.594], [-5.665, 7.494, -10.535], [-6.932, 5.286, -10.475], [-1.112, 3.234, -10.406], [-3.591, 6.006, -10.312], [-5.813, 3.059, -10.22], [-4.427, 9.655, -10.063], [2.209, 8.063, -10.058], [-1.39, 5.902, -9.208], [1.03, 5.779, -9.106], [-5.318, 5.699, -8.729], [-2.569, 2.002, -8.422], [-1.151, 9.559, -8.428], [1.89, 3.946, -7.608], [-1.936, 7.553, -7.518], [-1.912, 4.04, -7.513], [1.845, 7.566, -7.488], [-5.702, 3.845, -7.347], [-0.037, 7.664, -6.101], [-3.773, 3.883, -6.058], [-3.886, 7.701, -6.182], [-7.73, 3.831, -6.139], [0.013, 3.835, -6.16], [0.0, 9.616, -4.76], [-3.846, 5.77, -4.76], [-3.846, 9.616, -4.76], [0.0, 1.923, -4.76], [0.0, 5.77, -4.76], [1.923, 5.77, -3.4], [-1.923, 1.923, -3.4], [-1.923, 5.77, -3.4], [-1.923, 9.616, -3.4], [-5.77, 5.77, -3.4], [1.923, 7.693, -2.04], [-1.923, 3.846, -2.04], [-1.923, 7.693, -2.04], [-5.77, 3.846, -2.04], [-5.77, 7.693, -2.04], [-3.846, 7.693, -0.68], [-7.693, 3.846, -0.68], [0.0, 3.846, -0.68], [0.0, 7.693, -0.68], [-3.846, 3.846, -0.68], [-3.846, 9.616, 0.68], [0.0, 1.923, 0.68], [0.0, 5.77, 0.68], [0.0, 9.616, 0.68], [-3.846, 5.77, 0.68], [-1.923, 5.77, 2.04], [-1.923, 9.616, 2.04], [-5.77, 5.77, 2.04], [1.923, 5.77, 2.04], [-1.923, 1.923, 2.04], [-1.923, 7.693, 3.4], [-5.77, 3.846, 3.4], [-5.77, 7.693, 3.4], [1.923, 7.693, 3.4], [-1.923, 3.846, 3.4], [0.0, 3.846, 4.76], [0.0, 7.693, 4.76], [-3.846, 3.846, 4.76], [-3.846, 7.693, 4.76], [-3.846, 11.539, 4.76], [0.012, 5.781, 6.125], [0.034, 9.643, 6.156], [-3.836, 5.767, 6.163], [-3.852, 9.59, 6.112], [-0.054, 1.91, 6.081], [-1.872, 5.736, 7.5], [-5.855, 5.909, 7.444], [-1.898, 1.95, 7.559], [1.956, 5.663, 7.499], [-1.928, 9.735, 7.462], [-6.09, 4.004, 8.717], [1.899, 7.593, 8.79], [-1.266, 3.807, 8.858], [1.33, 3.827, 8.925], [-1.851, 8.3, 9.295], [-2.256, 6.011, 9.981], [0.336, 6.72, 10.263], [-0.216, 0.367, 10.299], [-4.833, 5.148, 10.386], [-0.003, 9.09, 10.635], [2.756, 5.523, 10.892], [-5.702, 7.1, 10.901], [-2.063, 10.422, 10.958], [-2.923, 8.154, 10.994], [-2.861, 3.586, 11.027], [-0.066, 4.374, 11.057], [-0.959, 2.283, 11.115], [1.792, 8.313, 12.149], [-6.766, 5.514, 12.153], [-1.092, 7.351, 12.244], [-3.834, 6.479, 12.226], [-3.856, 10.994, 12.281], [0.964, 6.129, 12.315], [-1.897, 5.18, 12.334], [-4.771, 4.254, 12.332], [2.521, 6.305, 13.125], [-6.13, 3.454, 13.167], [-0.35, 5.317, 13.212], [-3.229, 4.381, 13.21], [-3.165, 8.98, 13.243], [1.678, 4.125, 13.243], [-4.13, 2.223, 13.285], [-1.236, 3.145, 13.298], [-0.292, 0.32, 14.419], [0.674, 7.044, 14.438], [-5.079, 5.128, 14.452], [-2.187, 6.081, 14.467], [-2.285, 1.504, 14.557], [-1.327, 8.252, 14.552], [0.611, 2.467, 14.551], [-4.2, 7.295, 14.551], [-0.951, 2.328, 15.459], [0.003, 9.07, 15.457], [-5.758, 7.152, 15.447], [-2.878, 8.12, 15.457], [-2.957, 3.536, 15.568], [-2.001, 10.286, 15.551], [-0.071, 4.498, 15.57], [-4.879, 9.322, 15.555], [1.85, 8.348, 16.721], [-1.038, 7.393, 16.725], [-6.805, 5.468, 16.721], [-3.917, 6.434, 16.722], [-3.838, 10.991, 16.829], [0.97, 6.183, 16.832], [-4.798, 4.261, 16.831], [-1.914, 5.219, 16.838], [-3.243, 4.394, 17.736], [-6.126, 3.434, 17.731], [-0.357, 5.357, 17.738], [2.529, 6.317, 17.728], [-1.236, 3.187, 17.852], [-4.122, 2.226, 17.852], [1.646, 4.152, 17.85], [-3.16, 8.961, 17.848], [-0.273, 0.307, 19.004], [0.688, 7.034, 19.01], [-5.083, 5.112, 19.006], [-2.203, 6.075, 19.006], [-2.28, 1.508, 19.121], [-1.318, 8.238, 19.121], [0.604, 2.474, 19.116], [-4.203, 7.282, 19.119], [-0.952, 2.335, 20.021], [0.01, 9.063, 20.022], [-5.761, 7.146, 20.019], [-2.876, 8.105, 20.021], [-2.958, 3.539, 20.129], [-1.997, 10.273, 20.128], [-0.077, 4.509, 20.133], [-4.88, 9.316, 20.132], [1.852, 8.341, 21.292], [-1.038, 7.385, 21.303], [-6.794, 5.464, 21.287], [-3.924, 6.431, 21.292], [-3.834, 10.992, 21.403], [0.967, 6.192, 21.416], [-4.799, 4.256, 21.402], [-1.92, 5.226, 21.407], [-3.251, 4.398, 22.298], [-6.118, 3.435, 22.306], [-0.368, 5.358, 22.312], [2.535, 6.324, 22.302], [-1.246, 3.195, 22.387], [-4.13, 2.214, 22.402], [1.646, 4.176, 22.39], [-3.15, 8.976, 22.414]]}}, {"contact_face": "(101)", "contact_strains_percent": [1.0, -5.3], "area_angstrom2": 88.8, "formula": "B48Si99Ti55", "electron_barrier_eV": 0.35, "hole_barrier_eV": 0.77, "interface_energy_J_per_m2": 1.22, "rough_electron_barriers_at_the_semiconductors_upper_and_lower_faces_from_the_field_in_its_middle_eV": [0.19, 0.51], "depth_of_the_deepest_atom_whose_bonding_differs_from_the_bulks_angstrom": 4.1, "k_mesh": [4, 2, 1], "largest_force_eV_per_angstrom": 0.106, "relaxation_settled": true, "thickest_mixed_layer_angstrom": 2.5, "contact_atoms": 103, "contact_atoms_over_3.6_angstrom_from_the_semiconductors": 50, "structure_from_the_learned_potential": {"lattice_angstrom": [[7.693, 0.0, 0.0], [0.0, 11.539, 0.0], [-3.63, 0.708, 33.729]], "species": ["Ti", "Ti", "Ti", "Ti", "B", "B", "B", "B", "B", "B", "B", "B", "B", "B", "B", "B", "B", "B", "B", "B", "Ti", "Ti", "Ti", "Ti", "Ti", "Ti", "Ti", "Ti", "Si", "Si", "Ti", "Ti", "Si", "Si", "Si", "Si", "Si", "Si", "Si", "Si", "Si", "Si", "Si", "Si", "Si", "Si", "Si", "Si", "Si", "Si", "Si", "Si", "Si", "Si", "Si", "Si", "Si", "Si", "Si", "Si", "Si", "Si", "Si", "Si", "Si", "Si", "Si", "Si", "Si", "Si", "Si", "Si", "Si", "Si", "Si", "Si", "Si", "Si", "Si", "Si", "Si", "Si", "Si", "Si", "Si", "Si", "Si", "Si", "Si", "Si", "Si", "Si", "Si", "Si", "Si", "Si", "Si", "Si", "Si", "Si", "Si", "Si", "Si", "Si", "Si", "Si", "Si", "Si", "Si", "Si", "Si", "Si", "Si", "Si", "Si", "Si", "Si", "Si", "Si", "Si", "Ti", "Ti", "Si", "Si", "Si", "Si", "Si", "Si", "Si", "Si", "Ti", "Ti", "Ti", "Si", "Ti", "Ti", "Ti", "Ti", "Ti", "Ti", "Ti", "Ti", "B", "B", "B", "B", "B", "B", "B", "B", "B", "B", "B", "B", "B", "B", "B", "B", "Ti", "Ti", "Ti", "Ti", "Ti", "Ti", "Ti", "Ti", "Ti", "Ti", "Ti", "Ti", "Ti", "Ti", "Ti", "Ti", "B", "B", "B", "B", "B", "B", "B", "B", "B", "B", "B", "B", "B", "B", "B", "B", "Ti", "Ti", "Ti", "Ti", "Ti", "Ti", "Ti", "Ti", "Ti", "Ti", "Ti", "Ti"], "cartesian_positions_angstrom": [[1.578, -0.401, -13.378], [1.587, 8.24, -13.416], [1.599, 5.356, -13.405], [1.573, 2.478, -13.331], [3.386, 1.038, -13.087], [3.394, 9.684, -13.131], [3.371, 3.925, -13.014], [3.396, 6.802, -13.081], [6.919, 8.235, -12.954], [6.898, 5.367, -12.94], [6.9, 2.484, -12.85], [6.914, -0.408, -12.848], [7.785, 6.789, -12.471], [7.745, 3.916, -12.454], [7.786, 9.71, -12.432], [7.748, 1.032, -12.321], [3.628, -0.425, -12.211], [3.601, 2.467, -12.124], [3.621, 8.248, -12.221], [3.591, 5.388, -12.13], [5.418, 1.043, -11.786], [5.466, 9.63, -11.788], [5.475, 6.818, -11.784], [5.404, 3.961, -11.807], [2.202, 0.956, -11.066], [2.224, 9.662, -11.095], [2.119, 6.868, -11.054], [2.19, 3.958, -10.925], [7.682, 5.32, -10.87], [7.665, 8.314, -10.928], [7.588, 2.557, -10.637], [7.477, -0.467, -10.519], [4.159, -0.485, -10.093], [4.033, 2.392, -9.987], [4.076, 8.286, -10.101], [4.023, 5.525, -9.985], [6.175, 9.493, -8.907], [6.11, 5.648, -8.989], [5.985, 1.704, -8.877], [1.758, 2.044, -8.818], [1.95, 5.781, -8.753], [1.3, 9.736, -8.736], [5.684, 11.388, -7.49], [5.826, 7.593, -7.558], [5.925, 3.735, -7.572], [1.811, 0.086, -7.443], [1.989, 3.88, -7.413], [1.839, 7.783, -7.48], [3.772, -0.005, -6.13], [3.971, 3.844, -6.153], [3.851, 7.709, -6.194], [-0.088, 0.019, -6.088], [0.049, 3.847, -6.097], [-0.026, 7.669, -6.083], [3.846, 1.923, -4.76], [3.846, 5.77, -4.76], [3.846, 9.616, -4.76], [0.0, 1.923, -4.76], [0.0, 5.77, -4.76], [0.0, 9.616, -4.76], [5.77, 9.616, -3.4], [5.77, 1.923, -3.4], [5.77, 5.77, -3.4], [1.923, 9.616, -3.4], [1.923, 1.923, -3.4], [1.923, 5.77, -3.4], [5.77, 11.539, -2.04], [5.77, 3.846, -2.04], [5.77, 7.693, -2.04], [1.923, 11.539, -2.04], [1.923, 3.846, -2.04], [1.923, 7.693, -2.04], [0.0, 7.693, -0.68], [0.0, 0.0, -0.68], [0.0, 3.846, -0.68], [3.846, 7.693, -0.68], [3.846, 0.0, -0.68], [3.846, 3.846, -0.68], [0.0, 9.616, 0.68], [0.0, 1.923, 0.68], [0.0, 5.77, 0.68], [3.846, 9.616, 0.68], [3.846, 1.923, 0.68], [3.846, 5.77, 0.68], [1.923, 5.77, 2.04], [1.923, 9.616, 2.04], [1.923, 1.923, 2.04], [5.77, 5.77, 2.04], [5.77, 9.616, 2.04], [5.77, 1.923, 2.04], [1.923, 7.693, 3.4], [1.923, 11.539, 3.4], [1.923, 3.846, 3.4], [5.77, 7.693, 3.4], [5.77, 11.539, 3.4], [5.77, 3.846, 3.4], [3.846, 3.846, 4.76], [3.846, 7.693, 4.76], [3.846, 0.0, 4.76], [0.0, 3.846, 4.76], [0.0, 7.693, 4.76], [0.0, 0.0, 4.76], [3.81, 5.763, 6.14], [3.847, 9.615, 6.15], [3.915, 1.93, 6.106], [7.622, 5.767, 6.053], [7.712, 9.619, 6.097], [7.704, 1.918, 6.171], [5.818, 9.55, 7.456], [2.009, 1.945, 7.446], [5.761, 5.792, 7.47], [1.805, 5.769, 7.407], [1.901, 9.686, 7.501], [5.774, 1.912, 7.585], [1.866, 7.704, 8.769], [5.86, 11.397, 8.898], [1.834, 3.854, 8.814], [5.826, 3.923, 8.94], [1.976, 0.085, 8.911], [5.953, 7.679, 8.9], [7.704, 5.866, 9.535], [4.165, 1.785, 9.782], [3.856, 7.339, 9.916], [3.845, 10.572, 10.014], [3.726, 4.579, 10.043], [7.749, 0.539, 10.242], [7.627, 2.926, 10.349], [1.132, 7.647, 11.162], [1.242, 10.23, 11.271], [1.365, 4.595, 11.309], [5.882, 10.617, 11.595], [5.918, 7.49, 11.57], [5.844, 4.438, 11.601], [5.601, 1.752, 12.026], [3.338, 8.966, 12.049], [3.245, 0.382, 12.128], [3.312, 3.123, 12.188], [3.33, 6.073, 12.109], [0.154, 0.348, 12.962], [0.155, 3.123, 13.02], [0.157, 6.069, 12.995], [0.135, 8.958, 13.115], [1.953, 10.402, 13.312], [1.966, 7.513, 13.308], [1.95, 4.624, 13.346], [1.959, 1.745, 13.403], [5.507, 8.981, 13.338], [5.509, 6.045, 13.357], [5.487, 0.303, 13.54], [5.492, 3.188, 13.547], [6.31, 7.503, 13.918], [6.323, 10.42, 13.951], [6.342, 4.616, 13.948], [6.351, 1.741, 14.105], [2.217, 8.956, 14.205], [2.189, 0.297, 14.247], [2.205, 6.074, 14.219], [2.194, 3.186, 14.272], [4.012, 7.512, 14.418], [3.995, 10.395, 14.444], [3.997, 4.634, 14.464], [3.99, 1.74, 14.517], [0.798, 10.397, 15.382], [0.788, 1.74, 15.41], [0.792, 4.63, 15.387], [0.804, 7.508, 15.376], [6.071, 0.289, 15.801], [6.077, 3.198, 15.803], [6.068, 6.073, 15.748], [6.068, 8.948, 15.742], [2.901, 0.297, 16.692], [2.897, 3.186, 16.698], [2.902, 6.07, 16.67], [2.907, 8.951, 16.662], [4.692, 10.395, 16.938], [4.692, 1.744, 16.961], [4.693, 4.629, 16.944], [4.698, 7.51, 16.927], [0.552, 0.298, 17.182], [0.548, 3.189, 17.19], [0.556, 6.069, 17.177], [0.561, 8.951, 17.171], [1.393, 10.394, 17.681], [1.386, 1.745, 17.699], [1.385, 4.628, 17.696], [1.394, 7.507, 17.68], [4.939, 0.3, 17.9], [4.936, 3.185, 17.903], [4.94, 6.069, 17.879], [4.942, 8.952, 17.872], [6.735, 10.392, 18.153], [6.731, 1.745, 18.18], [6.728, 4.629, 18.175], [6.734, 7.507, 18.151], [3.552, 10.403, 19.041], [3.55, 1.743, 19.078], [3.543, 4.619, 19.043], [3.549, 7.505, 19.023], [1.15, 0.3, 19.484], [1.135, 3.192, 19.509], [1.14, 6.066, 19.5], [1.156, 8.947, 19.472]]}, "structure_relaxed_in_r2scan": {"lattice_angstrom": [[7.693, 0.0, 0.0], [0.0, 11.539, 0.0], [-3.661, 0.782, 33.739]], "species": ["Ti", "Ti", "Ti", "Ti", "B", "B", "B", "B", "B", "B", "B", "B", "B", "B", "B", "B", "B", "B", "B", "B", "Ti", "Ti", "Ti", "Ti", "Ti", "Ti", "Ti", "Ti", "Si", "Si", "Ti", "Ti", "Si", "Si", "Si", "Si", "Si", "Si", "Si", "Si", "Si", "Si", "Si", "Si", "Si", "Si", "Si", "Si", "Si", "Si", "Si", "Si", "Si", "Si", "Si", "Si", "Si", "Si", "Si", "Si", "Si", "Si", "Si", "Si", "Si", "Si", "Si", "Si", "Si", "Si", "Si", "Si", "Si", "Si", "Si", "Si", "Si", "Si", "Si", "Si", "Si", "Si", "Si", "Si", "Si", "Si", "Si", "Si", "Si", "Si", "Si", "Si", "Si", "Si", "Si", "Si", "Si", "Si", "Si", "Si", "Si", "Si", "Si", "Si", "Si", "Si", "Si", "Si", "Si", "Si", "Si", "Si", "Si", "Si", "Si", "Si", "Si", "Si", "Si", "Si", "Ti", "Ti", "Si", "Si", "Si", "Si", "Si", "Si", "Si", "Si", "Ti", "Ti", "Ti", "Si", "Ti", "Ti", "Ti", "Ti", "Ti", "Ti", "Ti", "Ti", "B", "B", "B", "B", "B", "B", "B", "B", "B", "B", "B", "B", "B", "B", "B", "B", "Ti", "Ti", "Ti", "Ti", "Ti", "Ti", "Ti", "Ti", "Ti", "Ti", "Ti", "Ti", "Ti", "Ti", "Ti", "Ti", "B", "B", "B", "B", "B", "B", "B", "B", "B", "B", "B", "B", "B", "B", "B", "B", "Ti", "Ti", "Ti", "Ti", "Ti", "Ti", "Ti", "Ti", "Ti", "Ti", "Ti", "Ti"], "cartesian_positions_angstrom": [[1.572, -0.429, -13.362], [1.577, 8.202, -13.395], [1.579, 5.324, -13.372], [1.558, 2.441, -13.319], [3.366, 1.005, -13.085], [3.39, 9.654, -13.144], [3.343, 3.892, -13.044], [3.382, 6.772, -13.092], [6.892, 8.209, -12.954], [6.876, 5.333, -12.944], [6.897, 2.436, -12.882], [6.909, -0.436, -12.847], [7.765, 6.758, -12.458], [7.727, 3.872, -12.472], [7.768, 9.682, -12.45], [7.736, 1.001, -12.336], [3.62, -0.459, -12.219], [3.584, 2.443, -12.152], [3.61, 8.222, -12.223], [3.574, 5.35, -12.154], [5.397, 1.02, -11.826], [5.448, 9.611, -11.822], [5.44, 6.773, -11.81], [5.399, 3.915, -11.931], [2.244, 0.934, -11.01], [2.21, 9.646, -11.119], [2.138, 6.836, -11.049], [2.173, 3.894, -10.905], [7.655, 5.224, -10.887], [7.663, 8.29, -10.957], [7.504, 2.498, -10.658], [7.507, -0.46, -10.571], [4.157, -0.533, -10.137], [4.148, 2.515, -10.045], [4.098, 8.262, -10.13], [4.064, 5.382, -10.036], [6.26, 9.523, -8.887], [6.116, 5.685, -8.995], [5.966, 1.68, -8.824], [1.622, 2.048, -8.821], [2.031, 5.778, -8.739], [1.215, 9.762, -8.725], [5.698, 11.369, -7.457], [5.836, 7.628, -7.573], [5.925, 3.749, -7.592], [1.838, 0.092, -7.464], [1.96, 3.878, -7.412], [1.86, 7.812, -7.51], [3.781, -0.009, -6.115], [3.964, 3.842, -6.166], [3.861, 7.719, -6.193], [-0.063, 0.022, -6.09], [0.026, 3.851, -6.093], [-0.013, 7.665, -6.1], [3.846, 1.923, -4.76], [3.846, 5.77, -4.76], [3.846, 9.616, -4.76], [0.0, 1.923, -4.76], [0.0, 5.77, -4.76], [0.0, 9.616, -4.76], [5.77, 9.616, -3.4], [5.77, 1.923, -3.4], [5.77, 5.77, -3.4], [1.923, 9.616, -3.4], [1.923, 1.923, -3.4], [1.923, 5.77, -3.4], [5.77, 11.539, -2.04], [5.77, 3.846, -2.04], [5.77, 7.693, -2.04], [1.923, 11.539, -2.04], [1.923, 3.846, -2.04], [1.923, 7.693, -2.04], [0.0, 7.693, -0.68], [0.0, 0.0, -0.68], [0.0, 3.846, -0.68], [3.846, 7.693, -0.68], [3.846, 0.0, -0.68], [3.846, 3.846, -0.68], [0.0, 9.616, 0.68], [0.0, 1.923, 0.68], [0.0, 5.77, 0.68], [3.846, 9.616, 0.68], [3.846, 1.923, 0.68], [3.846, 5.77, 0.68], [1.923, 5.77, 2.04], [1.923, 9.616, 2.04], [1.923, 1.923, 2.04], [5.77, 5.77, 2.04], [5.77, 9.616, 2.04], [5.77, 1.923, 2.04], [1.923, 7.693, 3.4], [1.923, 11.539, 3.4], [1.923, 3.846, 3.4], [5.77, 7.693, 3.4], [5.77, 11.539, 3.4], [5.77, 3.846, 3.4], [3.846, 3.846, 4.76], [3.846, 7.693, 4.76], [3.846, 0.0, 4.76], [0.0, 3.846, 4.76], [0.0, 7.693, 4.76], [0.0, 0.0, 4.76], [3.835, 5.756, 6.145], [3.864, 9.609, 6.133], [3.938, 1.933, 6.11], [7.686, 5.759, 6.097], [7.674, 9.61, 6.071], [7.702, 1.926, 6.174], [5.816, 9.557, 7.483], [2.023, 1.941, 7.434], [5.79, 5.795, 7.47], [1.89, 5.679, 7.507], [1.881, 9.613, 7.409], [5.789, 1.948, 7.614], [1.894, 7.718, 8.786], [5.844, 11.412, 8.92], [1.958, 3.697, 9.016], [5.914, 3.988, 9.002], [1.961, -0.012, 8.768], [5.964, 7.669, 8.911], [7.788, 5.935, 9.568], [4.176, 1.91, 9.766], [3.867, 7.318, 9.939], [3.785, 10.761, 10.04], [3.882, 4.719, 10.045], [7.802, 0.483, 10.214], [7.76, 2.902, 10.383], [1.161, 7.666, 11.215], [1.271, 10.29, 11.356], [1.272, 4.695, 11.392], [5.807, 10.639, 11.638], [5.898, 7.511, 11.602], [5.89, 4.462, 11.615], [5.545, 1.802, 12.048], [3.32, 9.019, 12.063], [3.22, 0.428, 12.208], [3.21, 3.176, 12.143], [3.293, 6.099, 12.131], [0.142, 0.398, 12.97], [0.132, 3.171, 13.048], [0.113, 6.137, 13.058], [0.099, 9.001, 13.124], [1.926, 10.447, 13.349], [1.938, 7.56, 13.328], [1.917, 4.672, 13.372], [1.926, 1.79, 13.433], [5.479, 9.02, 13.366], [5.486, 6.084, 13.384], [5.468, 0.348, 13.557], [5.481, 3.234, 13.571], [6.268, 7.553, 13.949], [6.297, 10.454, 13.975], [6.318, 4.669, 13.988], [6.347, 1.782, 14.112], [2.18, 8.997, 14.237], [2.155, 0.341, 14.292], [2.171, 6.12, 14.25], [2.163, 3.233, 14.294], [3.973, 7.556, 14.425], [3.971, 10.439, 14.445], [3.97, 4.671, 14.458], [3.954, 1.792, 14.518], [0.768, 10.438, 15.408], [0.77, 1.785, 15.443], [0.765, 4.672, 15.414], [0.778, 7.557, 15.405], [6.04, 0.334, 15.806], [6.041, 3.233, 15.808], [6.028, 6.12, 15.77], [6.025, 8.991, 15.769], [2.866, 0.338, 16.711], [2.865, 3.23, 16.716], [2.868, 6.11, 16.687], [2.869, 8.996, 16.68], [4.662, 10.437, 16.956], [4.66, 1.783, 16.973], [4.665, 4.67, 16.96], [4.664, 7.552, 16.947], [0.52, 0.341, 17.202], [0.515, 3.23, 17.204], [0.518, 6.109, 17.188], [0.524, 8.993, 17.186], [1.359, 10.433, 17.696], [1.357, 1.786, 17.716], [1.352, 4.673, 17.71], [1.361, 7.549, 17.696], [4.904, 0.339, 17.911], [4.905, 3.226, 17.913], [4.908, 6.112, 17.894], [4.908, 8.994, 17.888], [6.705, 10.432, 18.162], [6.701, 1.787, 18.189], [6.696, 4.673, 18.187], [6.7, 7.55, 18.164], [3.522, 10.447, 19.056], [3.522, 1.776, 19.074], [3.514, 4.666, 19.04], [3.522, 7.547, 19.05], [1.113, 0.339, 19.486], [1.095, 3.231, 19.506], [1.098, 6.114, 19.501], [1.11, 8.983, 19.471]]}}], "notes_on_the_results": {"notes": ["the chemical potentials given are in the middle of the range that the two crystals allow; the search could add or remove atoms at those, as if from a reservoir, and the interface energy includes what that gained; had the two crystals been their only source, with pure elements left over, the same cells would give about 1.9 J/m², or less if those elements reacted in turn", "in 1 of its 2 cells the two crystals have mixed, so the interface isn't abrupt: the barrier there is that of the mixed layer found, and not of the contact's own crystal and face, and the interface energy includes the heat of that reaction, as far as this thin cell and short search let it go"]}, "run_times": ["structure search with the learned potential PET-MAD, 4 runs (188 to 204 atoms): 799 to 1,493 s each on 16 vCPUs (AMD EPYC).", "r²SCAN relaxation in our DFT code, 2 runs (188 to 202 atoms): 200 to 246 s each on 16 vCPUs (AMD EPYC).", "r²SCAN single point in our DFT code (188 atoms): 1,838 s on 16 vCPUs (Intel Xeon).", "r²SCAN single point in our DFT code (202 atoms): 206 s on 16 vCPUs (AMD EPYC)."]}